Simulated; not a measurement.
{"formula": "La3Fe", "space_group": "P-1", "property": "plasma frequency and Fermi velocity", "method": {"name": "r²SCAN", "program": "The DFT code and BoltzTraP2 26.3.1", "known_error": "In our tests on 28 metals, its plasma frequencies missed the measured ones by 13% in the median and were mostly too high, most of all in the magnets Fe and FeSn, at 1.7 and 2.6 times the measured."}, "notes": ["BoltzTraP2 interpolated the bands from 3592 irreducible k-points. The sums over the Fermi surface are at 300 K, without spin–orbit coupling. The plasma frequency is Drude's, unscreened. All electrons are taken to have one mean free path λ, which isn't calculated. Correlations that make electrons heavier are left out.", "The remaining notes are on the crystal's structure and ground state.", "r²SCAN puts the magnetic metals Cr, Fe and Co too low in energy beside many of their compounds, so one that has been made can seem unstable, most of all where that element is among its competing phases."], "caution": "The crystal's structure or ground state is in some doubt; see the notes after the results.", "structure": {"cell": {"a": 3.918, "b": 6.751, "c": 9.774, "alpha": 89.93, "beta": 97.12, "gamma": 105.41}, "sites": [["La", "2i", 0.2732, 0.2012, 0.3995], ["La", "2i", 0.0642, 0.7122, 0.2488], ["La", "2i", 0.5793, 0.8019, 0.9397], ["Fe", "2i", 0.1935, 0.0352, 0.7204]], "relaxed_in": "r²SCAN", "starting_structure": "a calculated one from the Alexandria database"}, "values": {"plasma_frequency_eV": 2.16, "rms_fermi_velocity_1e5_m_per_s": 2.66, "resistivity_times_mean_free_path_1e-16_ohm_m2": 30.2, "lowest_plasma_frequency_eV": 1.81, "highest_plasma_frequency_eV": 2.64, "resistivity_times_mean_free_path_along_best_axis_1e-16_ohm_m2": 21.8, "resistivity_times_mean_free_path_along_worst_axis_1e-16_ohm_m2": 39.4}, "ground_state": {"method": "r²SCAN", "program": "dft", "energy_above_hull_meV_per_atom": 185, "magnetic_order": "none"}, "notes_on_the_results": {"notes": ["The plasma frequency is 2.64 eV at 29° from the normal to the bc plane, 1.92 at 15° from [1−11] and 1.81 at 10° from [111], with a root mean square of 2.16. On their own k-mesh, these sums have 0.78 states per eV and atom at the Fermi level.", "The resistivity times λ is 21.8 × 10⁻¹⁶ Ω m² at 28° from a, 35.8 at 16° from [1−11] and 39.4 at 9° from [111], with a harmonic mean of 30.2.", "The remaining notes are on the crystal's structure and ground state.", "The crystal's relaxation moved far from the starting structure.", "Another structure of this formula, one built by analogy with a form of La₃Ni, in space group Pnma, lies 36 meV per atom below the crystal."]}, "run_times": {"this_property": ["r²SCAN single point with band energies, 8 runs (8 atoms, 180 k-points): from 23 s (bands at 170 k-points) to 79 s (bands at 1,796 k-points) on 16 vCPUs (Intel Xeon), summing to 6.5 min.", "BoltzTraP2, band interpolation and Boltzmann transport, 3 runs (8 atoms, 6 bands): from 3 s (170 irreducible k-points) to 9 s (1,290 irreducible k-points) on 4 vCPUs (AMD EPYC), summing to 16 s.", "BoltzTraP2, band interpolation and Boltzmann transport (8 atoms, 6 bands, 3,592 irreducible k-points): 39 s on 32 vCPUs (AMD EPYC).", "Together these used 2.1 vCPU-hours."]}}